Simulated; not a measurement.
{"formula": "BeSe", "space_group": "P6_3/mmc", "property": "electric field gradients and quadrupole couplings", "method": {"name": "r²SCAN", "program": "dft", "known_error": "In our tests on 74 crystals, 83 quadrupole couplings of various elements lay typically 10% from the measured ones, and within 25% four times in five, though small ones can be far off."}, "notes": ["The gradients are for atoms at rest. Vzz is the tensor's principal value of largest size. A coupling is the size of eQVzz/h, for the isotope's tabulated quadrupole moment Q (Stone, IAEA, INDC(NDS)-0833, 2021)."], "values": {"sites": {"Be": {"Vzz_1e21_V_per_m2": 0.03, "asymmetry": 0.0, "Vzz_axis": "along c", "isotope": "9Be", "quadrupole_coupling_size_MHz": 0.038, "highest_NQR_line_MHz": 0.019}, "Se": {"Vzz_1e21_V_per_m2": -3.99, "asymmetry": 0.0}}}, "structure": {"cell": {"a": 3.514, "c": 5.549}, "sites": [["Be", "2a", 0, 0, 0], ["Se", "2c", "1/3", "2/3", 0.25]], "relaxed_in": "r²SCAN", "starting_structure": "a calculated one from the Open Quantum Materials Database"}, "ground_state": {"method": "r²SCAN", "program": "dft", "energy_above_hull_meV_per_atom": 565, "magnetic_order": "none"}, "notes_on_the_results": {"notes": ["The remaining notes are on the crystal's structure and ground state.", "The crystal lies 565 meV per atom above another structure of this formula, one from the Materials Project in space group F-43m.", "At its size, the gap in r²SCAN is typically 20 to 40% too narrow, by our tests, and can be under half the real one."]}, "run_times": {"this_property": ["r²SCAN single point with electric field gradients (4 atoms, 847 k-points): 4 s on 4 vCPUs (AMD EPYC)."]}}